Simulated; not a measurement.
{"layers_of": "PF3", "formula": "PF3", "series": "Only the coverage changes.", "face": "Rh(211)", "about": "Part of a network of reactions for the thermal atomic layer deposition of Rh on itself. The slab was cut from the crystal at rev-vdW-DF2's lattice (a = 3.811 Å), and is 8.4 Å thick, with its lowest 50% of atoms held. It has (111) terraces three atoms wide, between (100) steps. In rev-vdW-DF2's tests of this slab with Cl, CO and an adatom, a finer k-mesh than the energies' moved an energy of adsorption by up to 0.02 eV (1.3%), a wider cell (where the site was the same) by 0.006 eV (0.4%), and more held layers by 0.03 eV (1.7%), where the percentages are of those energies' mean size. The clean slab has no moment in rev-vdW-DF2, but r²SCAN+rVV10 has a magnetic state that is 2 meV an atom lower, which isn't used.", "method": "Plane-wave PAW DFT in our DFT code. rev-vdW-DF2 made the structures and vibrations, from starts that learned potentials proposed, and r²SCAN+rVV10, optB88-vdW and RPBE are single points on those structures. optB88-vdW is close kin to rev-vdW-DF2, so their agreement shows little. RPBE has no dispersion, so it binds large fragments too weakly, to the slab and to each other. A star marks what is adsorbed. Energies are electronic, with no zero-point energy unless they say so. PET-MAD ran with D3 dispersion. The slab is Rh72, with its lowest 36 atoms held, in a cell of 1.07 nm² by 25 Å, with a dipole correction. Its k-mesh is 2×2 shifted for structures and 3×3 for energies, which are extrapolated from a Gaussian smearing of 0.2 eV. Each energy had a search for lower electronic states. rev-vdW-DF2's also tested for a magnet, and the other methods have spin only where it found one. Each layer is the lowest that was found with every copy whole and touching the slab, and with no atom of the slab over about 1.8 Å from its site. It has to repeat with the cell, so an order that doesn't fit is missed. Copies may not come within bonding distance, of about 1.25 single bonds, except by metal, Si or B atoms, or as bare P. Nothing here tests a layer against breaking up, or against a compound of the film.", "known_errors": ["Against 9 binding energies of H, O and small molecules on Ru, Rh and Ir, derived from measurements, the mean absolute error was 0.33 eV (29% of the mean size) in rev-vdW-DF2, 0.49 (43%) in r²SCAN+rVV10, 0.33 (29%) in optB88-vdW and 0.29 (25%) in RPBE. In rev-vdW-DF2, all of them were too strong. RPBE's error is mostly that of NH₃ and two alkanes, which it binds too weakly or not at all. In rev-vdW-DF2, 7 differences between them of over 0.2 eV (0.61 on average) were 25% off, and 100% had the right sign. So rev-vdW-DF2 missed our pass mark (0.2 eV and 25%, with differences under 50% off and 85% right in sign). Trends between faces are barely tested. No measured case had a halogen, a precursor or a large ligand, or was on Mo or a compound.", "Against the 7 densest layers seen in vacuum on Ru and Rh, the mean absolute error was 0.10 of a layer (17% of the mean size) in rev-vdW-DF2, 0.14 (23%) in r²SCAN+rVV10, 0.10 (17%) in optB88-vdW and 0.08 (14%) in RPBE. Ours end where one more molecule binds by under 30 kT, partly at assumed temperatures, and Cl's and Br's were 56% and 31% too dense in rev-vdW-DF2, though slow sticking may limit the measured ones. Against 2 measured falls of binding with coverage on Ru, the mean absolute error was 0.18 eV (41% of the mean size) in rev-vdW-DF2, 0.15 (34%) in r²SCAN+rVV10, 0.18 (40%) in optB88-vdW and 0.07 (16%) in RPBE. So rev-vdW-DF2 met our pass mark (20% in the layers, and 0.2 eV and 50% in the falls). No measured case was of a large ligand, or on Mo or a compound.", "For 42 random fragments and faces, a search twice as long from another seed differed by 0.010 eV a copy on average over 216 counts (4% of their mean change with coverage), and 0.24 at worst, where no atom of the slab had moved by over 0.8 Å. Where one had, it was 0.037 eV a copy on average over 69 counts (11% of their mean change with coverage), and 0.23 at worst.", "In 54 random cases with no spin in the narrower cells, VASP's r²SCAN+rVV10 gave the changes in a copy's mean energy with coverage within 0.011 eV of this program's on average (2.4% of their mean size), and 0.05 eV at worst."], "search": "At each count the learned potential PET-MAD began 80 to 96 relaxations, of ordered and random arrangements and of changes to the lowest. Another learned potential also ranked the lowest, with short anneals. DFT relaxed up to 5 of each count, and a lower one may exist.", "reaction": "PF3(g) → PF3*", "how_to_read": "A further copy's energy is the mean for those added since the row before. Structures have z from the clean slab's highest atom. Only the last listed copy vibrates, with everything else still, and it needn't be a typical one.", "clean_face_in_rev-vdW-DF2": {"sides_Å": [[10.44, 0.0], [-2.09, 10.23]], "repeats_of_its_smallest_cell": 6, "work_function_eV": 5.15, "highest_atoms_Å": "Rh 5.91 0.85 -2.24; Rh 5.91 9.37 -2.24; Rh 3.82 2.55 -2.24; Rh 8.00 7.67 -2.24; Rh -0.35 5.96 -2.24; Rh 1.74 4.26 -2.24; Rh 0.00 8.52 -1.37; Rh 2.08 6.82 -1.37; Rh 0.00 0.00 -1.37; Rh 4.17 5.11 -1.37; Rh 6.26 3.41 -1.37; Rh 8.35 1.70 -1.37; Rh 2.43 9.36 -0.72; Rh 4.51 7.66 -0.72; Rh 2.43 0.84 -0.72; Rh 6.60 5.95 -0.72; Rh 8.69 4.25 -0.72; Rh 0.34 2.55 -0.72; Rh 4.83 1.66 0.00; Rh 6.92 -0.05 0.00; Rh 2.75 3.36 0.00; Rh 6.92 8.48 0.00; Rh -1.43 6.77 0.00; Rh 0.66 5.07 0.00"}, "layers": [{"copies": 1, "per_nm²": 0.9, "each_further_copy_eV": {"rev-vdW-DF2": -1.85, "r²SCAN+rVV10": -2.27, "optB88-vdW": -1.85, "RPBE": -1.37, "range": "0.90 eV, 49% of their mean size (0.42 eV without RPBE)", "signs": "agree"}, "in_rev-vdW-DF2": {"copies_by_their_bonds": {"P to 1 Rh": 1}, "bonds_to_the_slab_Å": {"P–Rh": "2.15"}, "mean_bader_charge_e": 0.04, "work_function_eV": 5.42, "largest_move_of_a_slab_atom_Å": 0.07, "structure_Å": "F 5.04 8.95 3.06; P 5.02 10.28 2.20; F 3.92 11.05 3.05; F 6.28 10.97 2.84"}}, {"copies": 2, "per_nm²": 1.9, "each_further_copy_eV": {"rev-vdW-DF2": -1.86, "r²SCAN+rVV10": -2.28, "optB88-vdW": -1.87, "RPBE": -1.33, "range": "0.95 eV, 52% of their mean size (0.42 eV without RPBE)", "signs": "agree"}, "mean_of_all_copies_eV": {"rev-vdW-DF2": -1.86, "r²SCAN+rVV10": -2.28, "optB88-vdW": -1.86, "RPBE": -1.35}, "in_rev-vdW-DF2": {"copies_by_their_bonds": {"P to 1 Rh": 2}, "bonds_to_the_slab_Å": {"P–Rh": "2.15"}, "to_the_nearest_other_copy_Å": "3.43", "mean_bader_charge_e": 0.05, "work_function_eV": 5.6, "largest_move_of_a_slab_atom_Å": 0.07, "the_last_copy's_wavenumbers_cm-1": "14 23 28 165 176 199 338 345 489 810 812 828", "structure_Å": "F -0.60 4.70 3.02; P 0.63 5.26 2.21; F 0.71 6.69 2.87; F 1.77 4.57 3.06; F 7.60 7.31 3.02; P 7.17 8.59 2.20; F 8.24 9.60 2.78; F 5.95 9.02 3.11"}}, {"copies": 3, "per_nm²": 2.8, "each_further_copy_eV": {"rev-vdW-DF2": -1.87, "r²SCAN+rVV10": -2.3, "optB88-vdW": -1.88, "RPBE": -1.33, "range": "0.97 eV, 53% of their mean size (0.43 eV without RPBE)", "signs": "agree"}, "mean_of_all_copies_eV": {"rev-vdW-DF2": -1.86, "r²SCAN+rVV10": -2.28, "optB88-vdW": -1.87, "RPBE": -1.34}, "in_rev-vdW-DF2": {"copies_by_their_bonds": {"P to 1 Rh": 3}, "bonds_to_the_slab_Å": {"P–Rh": "2.15"}, "to_the_nearest_other_copy_Å": "3.46", "mean_bader_charge_e": 0.07, "work_function_eV": 5.72, "largest_move_of_a_slab_atom_Å": 0.07, "the_last_copy's_wavenumbers_cm-1": "21 22 27 166 175 199 339 345 488 806 820 832", "structure_Å": "F -0.56 4.89 3.06; P 0.72 5.25 2.21; F 1.03 6.66 2.85; F 1.77 4.40 3.03; F 8.04 7.82 3.03; P 6.98 8.66 2.21; F 7.30 10.07 2.84; F 5.71 8.30 3.06; F 3.62 1.48 3.06; P 4.89 1.84 2.21; F 5.94 0.99 3.03; F 5.21 3.25 2.85"}}, {"copies": 4, "per_nm²": 3.7, "each_further_copy_eV": {"rev-vdW-DF2": -1.77, "r²SCAN+rVV10": -2.27, "optB88-vdW": -1.84, "RPBE": -0.84, "range": "1.43 eV, 85% of their mean size (0.50 eV without RPBE)", "signs": "agree"}, "mean_of_all_copies_eV": {"rev-vdW-DF2": -1.84, "r²SCAN+rVV10": -2.28, "optB88-vdW": -1.86, "RPBE": -1.22}, "in_rev-vdW-DF2": {"copies_by_their_bonds": {"P to 1 Rh": 4}, "bonds_to_the_slab_Å": {"P–Rh": "2.15 to 2.16"}, "to_the_nearest_other_copy_Å": "3.03 to 3.12", "mean_bader_charge_e": 0.07, "work_function_eV": 5.72, "largest_move_of_a_slab_atom_Å": 0.2, "the_last_copy's_wavenumbers_cm-1": "16 19 37 166 175 199 339 345 488 811 816 832", "structure_Å": "F 1.49 2.08 2.77; P 2.49 3.16 2.21; F 1.98 4.39 3.05; F 3.74 2.80 3.11; F 6.49 4.04 2.11; P 6.16 5.47 1.53; F 6.85 6.31 2.68; F 4.68 5.60 2.07; F 0.91 7.80 2.21; P -0.58 7.31 2.03; F -0.60 6.23 3.18; F -1.28 8.48 2.83; F 3.77 10.73 3.07; P 5.03 10.36 2.20; F 5.51 9.12 3.05; F 6.02 11.44 2.78"}}, {"copies": 5, "per_nm²": 4.7, "each_further_copy_eV": {"rev-vdW-DF2": -1.57, "r²SCAN+rVV10": -2.11, "optB88-vdW": -1.63, "RPBE": -0.48, "range": "1.63 eV, 113% of their mean size (0.54 eV without RPBE)", "signs": "agree"}, "mean_of_all_copies_eV": {"rev-vdW-DF2": -1.78, "r²SCAN+rVV10": -2.25, "optB88-vdW": -1.81, "RPBE": -1.07}, "in_rev-vdW-DF2": {"copies_by_their_bonds": {"P to 1 Rh": 5}, "bonds_to_the_slab_Å": {"P–Rh": "2.15 to 2.17"}, "to_the_nearest_other_copy_Å": "2.77 to 2.86", "mean_bader_charge_e": 0.07, "work_function_eV": 5.78, "largest_move_of_a_slab_atom_Å": 0.18, "the_last_copy's_wavenumbers_cm-1": "54 63 80 166 175 199 344 350 486 795 805 831", "structure_Å": "F 1.36 2.80 2.97; P 2.73 2.77 2.20; F 3.59 3.58 3.24; F 3.18 1.33 2.65; F 6.13 3.99 2.00; P 6.20 5.49 1.53; F 7.21 5.99 2.63; F 4.87 6.01 2.20; F 0.41 7.49 2.37; P 0.63 5.95 2.09; F 1.94 5.80 2.95; F -0.39 5.37 3.14; F 2.83 9.29 2.52; P 4.21 9.97 2.18; F 5.10 9.10 3.16; F 4.08 11.25 3.08; F 9.49 9.84 1.85; P 7.96 9.44 1.85; F 7.96 8.66 3.22; F 7.41 10.82 2.39"}}, {"copies": 6, "per_nm²": 5.6, "each_further_copy_eV": {"rev-vdW-DF2": -1.02, "r²SCAN+rVV10": -1.71, "optB88-vdW": -1.09, "RPBE": 0.5, "range": "2.21 eV, 205% of their mean size (0.69 eV without RPBE)", "signs": "differ, but only by RPBE's"}, "mean_of_all_copies_eV": {"rev-vdW-DF2": -1.66, "r²SCAN+rVV10": -2.16, "optB88-vdW": -1.69, "RPBE": -0.81}, "in_rev-vdW-DF2": {"copies_by_their_bonds": {"P to 1 Rh": 6}, "bonds_to_the_slab_Å": {"P–Rh": "2.15 to 2.18"}, "to_the_nearest_other_copy_Å": "2.47 to 2.70", "mean_bader_charge_e": 0.06, "work_function_eV": 5.78, "largest_move_of_a_slab_atom_Å": 0.18, "the_last_copy's_wavenumbers_cm-1": "90 95 113 172 183 217 353 365 495 796 827 835", "structure_Å": "F 1.40 2.34 2.90; P 2.66 3.02 2.25; F 2.76 4.25 3.24; F 3.76 2.12 2.93; F 4.61 8.94 3.20; P 4.08 10.05 2.22; F 4.25 11.25 3.21; F 2.54 9.78 2.46; F 5.27 4.39 1.99; P 6.05 5.68 1.52; F 5.14 6.71 2.27; F 7.19 5.63 2.60; F 9.25 9.99 1.98; P 7.97 9.07 2.00; F 7.16 9.86 3.10; F 8.53 7.95 2.97; F 0.66 8.04 1.80; P 1.09 6.52 1.78; F 0.55 6.15 3.21; F 2.60 6.77 2.18; F 9.47 1.90 1.68; P 8.80 3.31 1.41; F 9.46 4.05 2.64; F 7.43 2.98 2.10"}}, {"copies": 7, "per_nm²": 6.6, "each_further_copy_eV": {"rev-vdW-DF2": 0.47, "r²SCAN+rVV10": -0.27, "optB88-vdW": 0.48, "RPBE": 2.23, "range": "2.50 eV, 290% of their mean size (0.75 eV without RPBE)", "signs": "differ"}, "mean_of_all_copies_eV": {"rev-vdW-DF2": -1.35, "r²SCAN+rVV10": -1.89, "optB88-vdW": -1.38, "RPBE": -0.37}, "in_rev-vdW-DF2": {"copies_by_their_bonds": {"P to 1 Rh": 5, "P to 2 Rh": 1, "F to 1 Rh; P to 2 Rh": 1}, "bonds_to_the_slab_Å": {"F–Rh": "2.39", "P–Rh": "2.15 to 2.48"}, "to_the_nearest_other_copy_Å": "2.42 to 2.55", "mean_bader_charge_e": 0.02, "work_function_eV": 5.9, "largest_move_of_a_slab_atom_Å": 0.37, "the_last_copy_is_bonded": "P to 1 Rh", "the_last_copy's_wavenumbers_cm-1": "82 127 143 172 177 190 359 375 491 814 830 851", "structure_Å": "F 7.31 3.19 1.18; P 7.97 1.72 1.02; F 7.71 1.46 2.58; F 9.54 1.94 1.35; F -0.46 10.07 1.28; P -0.15 8.47 1.16; F -0.33 8.35 2.75; F 1.46 8.56 1.38; F 5.75 9.37 3.25; P 7.01 8.98 2.40; F 7.96 10.13 2.92; F 7.50 7.87 3.40; F 3.19 3.61 3.35; P 2.09 3.50 2.24; F 1.23 4.72 2.79; F 1.21 2.37 2.86; F 7.25 5.38 2.71; P 8.73 5.65 2.24; F 9.24 4.17 2.39; F 9.34 6.13 3.60; F 4.87 7.17 2.71; P 4.26 6.62 1.37; F 2.81 6.44 1.94; F 4.77 5.13 1.60; F 3.35 0.83 2.99; P 4.72 1.09 2.27; F 5.33 2.08 3.32; F 5.42 -0.24 2.75"}}, {"copies": 8, "per_nm²": 7.5, "each_further_copy_eV": {"rev-vdW-DF2": 0.97, "r²SCAN+rVV10": 0.35, "optB88-vdW": 0.88, "RPBE": 2.8, "range": "2.45 eV, 196% of their mean size (0.62 eV without RPBE)", "signs": "agree"}, "mean_of_all_copies_eV": {"rev-vdW-DF2": -1.06, "r²SCAN+rVV10": -1.61, "optB88-vdW": -1.1, "RPBE": 0.02}, "in_rev-vdW-DF2": {"copies_by_their_bonds": {"P to 1 Rh": 6, "P to 3 Rh": 2}, "bonds_to_the_slab_Å": {"P–Rh": "2.13 to 2.45"}, "to_the_nearest_other_copy_Å": "2.36 to 2.46", "mean_bader_charge_e": 0.03, "work_function_eV": 5.89, "largest_move_of_a_slab_atom_Å": 0.28, "the_last_copy_is_bonded": "P to 1 Rh", "the_last_copy's_wavenumbers_cm-1": "137 162 175 178 195 233 380 399 509 785 842 882", "structure_Å": "F 9.65 7.92 3.35; P 8.49 7.40 2.42; F 7.57 8.68 2.57; F 7.74 6.59 3.53; F 5.48 2.81 3.34; P 4.32 2.29 2.42; F 3.39 3.57 2.56; F 3.56 1.48 3.53; F 5.40 4.49 1.40; P 4.93 5.92 0.79; F 5.56 6.70 2.04; F 3.49 5.82 1.48; F 1.23 -0.62 1.41; P 0.75 0.81 0.79; F 1.39 1.59 2.04; F -0.69 0.70 1.48; F 6.02 10.92 3.33; P 5.02 10.00 2.54; F 3.72 10.45 3.32; F 5.25 8.72 3.42; F 1.84 5.81 3.33; P 0.85 4.88 2.54; F -0.45 5.34 3.32; F 1.08 3.61 3.42; F 0.95 7.48 1.56; P 1.98 8.67 1.42; F 3.08 8.07 2.35; F 1.34 9.58 2.50; F 7.60 4.47 2.50; P 8.24 3.56 1.42; F 9.34 2.96 2.35; F 7.22 2.37 1.56"}}], "denser_layers": "With 9 copies DFT's relaxations left no such layer: a copy broke up (2 starts); one of the slab's atoms left its site (1 start). Beyond 7 in the cell further copies are unbound against PF3(g) in every method, so those rows are forced packings. A real layer may saturate well before that.", "whether_the_methods_agree_on_further_copies": {"margin_eV": 0.05, "on_each_member's_sign": {"agree": 6, "disagree": 2}, "on_each_pair's_order": {"agree": 22, "disagree": 0, "too_close_to_tell": 6}}, "run_times": ["a search for a fragment's layers with the learned potential PET-MAD (112 atoms): 3,781 s on 16 vCPUs (AMD EPYC).", "anneals by molecular dynamics, and relaxations with a learned potential, and not DFT, 9 runs (76 to 108 atoms): 44 to 125 s each on one shared H100.", "relaxations with a learned potential, and not DFT, 9 runs (76 to 108 atoms): 1 to 3 s each on one shared H100.", "rev-vdW-DF2 relaxation of a slab in our DFT code, 38 runs (72 to 108 atoms): 34 to 556 s each on 16 vCPUs (AMD EPYC, Intel Xeon).", "rev-vdW-DF2 single point on a slab in our DFT code, with a search for lower electronic states, 10 runs (72 to 104 atoms): 25 to 665 s each on 16 vCPUs (AMD EPYC, Intel Xeon).", "r²SCAN+rVV10 single point on a slab in our DFT code, with a search for lower electronic states, 9 runs (72 to 104 atoms): 122 to 374 s each on 16 vCPUs (AMD EPYC).", "optB88-vdW single point on a slab in our DFT code, with a search for lower electronic states, 9 runs (72 to 104 atoms): 38 to 116 s each on 16 vCPUs (AMD EPYC, Intel Xeon).", "RPBE single point on a slab in our DFT code, with a search for lower electronic states, 9 runs (72 to 104 atoms): 29 to 80 s each on 16 vCPUs (AMD EPYC).", "rev-vdW-DF2 force constants of an adsorbate by finite differences in our DFT code, 8 runs (76 to 104 atoms): 490 to 927 s each on 16 vCPUs (AMD EPYC)."]}